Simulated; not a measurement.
{"reaction": "[Cu(H₂O)₄]⁺ + C₇H₆N₂ ⇌ [Cu(C₇H₆N₂)(H₂O)₂]⁺ + 2 H₂O", "what": "Binding of C₇H₆N₂, to give Cu(I) with 1 × benzimidazole, at a net charge of +1", "ligand": {"name": "benzimidazole", "as_a_neutral_molecule": "C₇H₆N₂", "SMILES_without_its_movable_protons,_and_with_its_donors_numbered": "c12ccccc1[n-:1]c[n:2]2"}, "about": "An equilibrium in water at 25 °C and infinite dilution, of the sort that decides what wet etches, cleans and polishes dissolve and keep in solution. A complex here has one central atom, and is given in its lowest form found, with whatever number of bound waters that has. Ions and ligands are crossed to fill series, so many of these species would really precipitate, polymerise or react further, or form too slowly to be seen, and none of that is considered.", "series": ["Binding of C₇H₆N₂, to give M(I) with 1 × benzimidazole, at a net charge of +1", "Binding of L, with a charge of 0, to give Cu(I) with 1 × L, at a net charge of +1", "Binding of C₇H₆N₂, to give Cu(I) with n × benzimidazole, at a net charge of +1"], "method": {"solvent": "There are two models of the water, both inside a continuum. The fuller one gives each solute 12 explicit outer waters, beyond any that are bound to its centre. The other has no outer waters. The continuum has no hydrogen bonds, and hydrates small or highly charged ions too weakly, so without outer waters a reaction that neutralises charge is often too favourable by many powers of ten.", "structures": "The learned potential OrbMol-v2, with a cheap continuum and corrections from DFT, searched the number of bound waters, the donors, the protons' places, the shape and the conformation. The lowest forms were then relaxed in B3LYP-D4 by PySCF, in C-PCM water with SMD's radii, with def2-SVP on H to F, def2-TZVP on heavier atoms (less the main groups' f functions), and diffuse functions on N, chalcogens and halogens. They were ranked by their free energy in ωB97M-V, the main method, less 8 kJ/mol for each bound water, which is our estimate of its gain from outer waters. The lowest was given outer waters, as were any close second and any likely form with one or two more bound waters, which may last only among outer ones. The lowest of those was then taken, by that method and the potential's vibrations, or by DFT's own where those were in doubt. It's used in every method. The model with no outer waters uses the form from which that cluster was begun, which needn't be its own lowest. Except under its clusters, a species is described below as it is with no outer waters.", "outer_waters": "The learned potential searched about 250 arrangements of the outer waters on that form, and B3LYP-D4 relaxed the whole of the likeliest cluster in which the solute keeps its protons and ligands. Its vibrations are from one-sided differences of DFT's forces, less the potential's estimate of their anharmonic error. A solute X has the chemical potential of X(H₂O)₁₂, less that of (H₂O)₁₂ at a twelfth of the liquid's concentration. One minimum so stands for the liquid's many arrangements. Bound waters may come off as it relaxes, which leaves more than 12 outer ones, and those further ones are subtracted at water's own chemical potential. The solute's conformation isn't searched again among the waters, so it may keep an inner hydrogen bond that they would really open. A free ligand, or an ion with only water's ligands, usually has the mean of two or three independent searches. Any CCSD(T) value with outer waters is ωB97M-V's, plus what CCSD(T) changes in the reaction without them, in which each proton is for this counted as H₃O⁺ less H₂O. There is none if a species has another form among the waters.", "free_energies": "All methods share the terms for nuclear motion: a rigid rotor with B3LYP-D4's unscaled harmonic vibrations, from differences of its forces, with Grimme's free-rotor entropy for modes under about 100 cm⁻¹. Small imaginary wavenumbers, which waters' nearly free turns often give, count as real. The terms include the spin's multiplicity and the symmetry number, which for a complex and its clusters is that of its donors on the nearest ideal polyhedron, halved if it's chiral and its ligand isn't. A linear complex has the whole molecule's, if that is larger. Other forms, conformers and orbital degeneracy aren't counted. Solutes are at 1 mol/L, and water is the pure liquid.", "energies": "Final energies are single points by PySCF, in the def2-TZVPD basis with density fitting, in SMD's continuum of water at 25 °C, with SMD18's radii for Br and I and at least 2 Å for each metal. Elements past Kr have def2's scalar-relativistic core potentials, and there is no other relativity, no spin–orbit coupling and no counterpoise correction. The second continuum is C-PCM, with 1.2 times the van der Waals radii (1.32 Å for H, and at least 2.4 Å for metals) and no surface tensions. The values in a vacuum are on the same structures. There most ions with two or more negative charges don't bind their last electrons, which only the basis holds in. CCSD(T) is a composite estimate of its basis limit in a vacuum, with ωB97M-V's solvation energy added: Hartree–Fock in quadruple zeta, MP2's correlation extrapolated from triple and quadruple zeta (both by PySCF), and Psi4's DLPNO-CCSD(T) less its local MP2 in triple zeta, with its normal cut-offs, but for a tight one on pairs and looser ones on triples. The bases are jun-cc-pV(n+d)Z for H, B to F and Al to Cl, cc-pwCVnZ for the d block, and aug-cc-pwCVnZ less its highest diffuse shell for the heavier p block, with core potentials from Cu on. The d block's outer cores and the heavier p block's d shells are correlated, and other cores are frozen. On 14 small reactions of ours, the local approximation was 0.014 eV (0.6% of their mean size) from canonical CCSD(T) on average, and at most 0.04 eV (3%), and bound every complex a little too weakly.", "water": "With outer waters, a water molecule's chemical potential is the step from (H₂O)₁₂ to (H₂O)₁₃, by the means of about 16 searches of each. Without them, it's that of one molecule in the continuum, at 55.34 mol/L.", "properties": "Charges, spins and Wiberg's bond orders are of ωB97M-V's orbitals in SMD, in intrinsic atomic orbitals that are built on the free atoms' Hartree–Fock orbitals. The frontier levels are that calculation's too, where the lowest empty one is often a diffuse state, and the dipole is about the centre of mass.", "tests": "Of 464 species that were searched again with twice the starts, 13 came out over 14 kJ/mol lower with outer waters, which is 2.5 powers of ten in a constant, and 13 as much higher. The largest fall was 25 kJ/mol. Of 925 searches of outer waters on ions that had several, 1 ended over 25 kJ/mol above their middle one, or the lower of two. Such a stray is left out, but wouldn't be noticed in a complex with a ligand, which nearly always has only one. In 189 reactions with no outer waters, ωB97M-V/def2-QZVPPD was 2.9 kJ/mol from the main method on average (4.2% of their free energies' mean size). In 189 reactions with no outer waters, ωB97M-V by Psi4 was 0.9 kJ/mol from the main method on average (1.3% of their free energies' mean size).", "runs": "The runs below include those on rival forms, whose warnings needn't apply to the forms that are used."}, "results": [{"model": "with 12 outer waters", "equation": "[Cu(H₂O)₄]⁺ + C₇H₆N₂ ⇌ [Cu(C₇H₆N₂)(H₂O)₂]⁺ + 2 H₂O", "known_error": "Against 553 binding constants that were measured, or follow from measured constants, ωB97M-V's values with 12 outer waters were 2.5 powers of ten off on average (50% of their mean size), with a mean error of +1.8. The other methods' average misses were: PBE0-D3(BJ) 3.3, r²SCAN-D4 2.9, CCSD(T) 2.5 (on 131). Between like-charged cases that differ only in the ion or the ligand, the 2741 changes were off by 67% of their measured mean size, and 92% of the 1754 of a power of ten or more had the right sign. Within one oxidation state, the 2708 changes were off by 67% of their measured mean size, and 92% of the 1736 of a power of ten or more had the right sign. The check of ωB97M-V, whose marks were 2 powers of ten, 50% and 85%, was missed. For the 270 with a ligand that we class, like this one, as binding by one donor, the mean error was +0.3, with a standard deviation of 1.9. For the 8 with this case's charges, the mean error was +0.3, with a standard deviation of 1.5. For the 5 with this ion, the mean error was −1.1, with a standard deviation of 1.3. Too few have this ligand to give an error for those.", "scatter": "Independent searches of one solute's outer waters scatter by about 6 kJ/mol, which here is a standard deviation of about 1.4 in the value.", "log₁₀ K of binding": {"ωB97M-V": 4.7, "PBE0-D3(BJ)": 5.9, "r²SCAN-D4": 6.4, "CCSD(T)": 7.6}, "agreement": "The 4 methods agree in sign, and span 2.9, or 62% of ωB97M-V's value. They share the structures and the model of the water, whose errors aren't in that spread."}, {"model": "with no outer waters", "equation": "[Cu(H₂O)₄]⁺ + C₇H₆N₂ ⇌ [Cu(C₇H₆N₂)(H₂O)₂]⁺ + 2 H₂O", "known_error": "Against 553 binding constants that were measured, or follow from measured constants, ωB97M-V's values with no outer waters were 9.3 powers of ten off on average (185% of their mean size), with a mean error of +9.3. The other methods' average misses were: PBE0-D3(BJ) 10.0, r²SCAN-D4 10.1, LC-ωPBE-D3(BJ) 10.4, CCSD(T) 9.1 (on 188). Between like-charged cases that differ only in the ion or the ligand, the 2741 changes were off by 121% of their measured mean size, and 93% of the 1754 of a power of ten or more had the right sign. Within one oxidation state, the 2708 changes were off by 120% of their measured mean size, and 93% of the 1736 of a power of ten or more had the right sign. The check of ωB97M-V, whose marks were 2 powers of ten, 50% and 85%, was missed. For the 270 with a ligand that we class, like this one, as binding by one donor, the mean error was +6.9, with a standard deviation of 5.1. For the 8 with this case's charges, the mean error was +3.2, with a standard deviation of 1.3. For the 5 with this ion, the mean error was +1.9, with a standard deviation of 2.8. Too few have this ligand to give an error for those.", "log₁₀ K of binding": {"ωB97M-V": 6.9, "PBE0-D3(BJ)": 8.1, "r²SCAN-D4": 8.9, "LC-ωPBE-D3(BJ)": 9.1, "CCSD(T)": 9.8}, "agreement": "The 5 methods agree in sign, and span 2.9, or 42% of ωB97M-V's value. They share the structures and the model of the water, whose errors aren't in that spread.", "in_another_continuum": {"ωB97M-V in C-PCM": 6.7}}], "free_energy's_parts_kJ_per_mol": {"ωB97M-V energy in a vacuum": -41.4, "ωB97M-V SMD solvation": 4.8, "B3LYP-D4 nuclear motion, with spin and symmetry": -2.7, "total with no outer waters": -39.3, "ωB97M-V change to the model with outer waters": 12.5, "total with 12 outer waters": -26.7}, "species": [{"species": "[Cu(H₂O)₄]⁺", "spin": "singlet", "coordination_number": 4, "shape": "tetrahedral", "bonds_to_the_centre": [{"donor": "H₂O", "B3LYP-D4_lengths_Å": [2.13, 2.135, 2.158, 2.171], "ωB97M-V_bond_orders": [0.12, 0.11, 0.1, 0.1]}], "ωB97M-V_charges_e": {"Cu": 0.76, "H₂O, on average": 0.06}, "most_positive_proton": {"on": "O", "ωB97M-V_charge_e": 0.43, "B3LYP-D4_bond_length_Å": 0.97}, "ωB97M-V_levels_eV": {"highest filled": -8.526, "lowest empty": 0.333}, "ωB97M-V_dipole_D": 4.19, "ωB97M-V_SMD_solvation_energy_kJ_per_mol": -285.2, "CCSD_T1_diagnostic": 0.0129, "B3LYP-D4_zero_point_energy_kJ_per_mol": 247.7, "B3LYP-D4_symmetric_stretch_of_the_bonds_to_the_centre_cm⁻¹": 277, "symmetry_number": 12, "searched": {"relaxations by the learned potential": 264, "constitutions ranked by DFT": 9, "forms that DFT began to relax": 6}, "other_forms": [{"form": "[Cu(H₂O)₃]⁺", "spin": "singlet", "shape": "T-shaped", "donors": {"H₂O": 3}, "free_energy_above_it_with_no_outer_waters_kJ_per_mol": {"ωB97M-V": -3.2, "PBE0-D3(BJ)": -3.8, "r²SCAN-D4": -4.4, "LC-ωPBE-D3(BJ)": -6.5}}, {"form": "[Cu(H₂O)₂]⁺", "spin": "singlet", "shape": "linear", "donors": {"H₂O": 2}, "free_energy_above_it_with_no_outer_waters_kJ_per_mol": {"ωB97M-V": -0.9, "PBE0-D3(BJ)": -2.3, "r²SCAN-D4": 0.8, "LC-ωPBE-D3(BJ)": -6.2}}], "forms_compared_with_outer_waters": {"about": "Each is from its own search, and as DFT left it. Their free energies are by ωB97M-V and the learned potential's vibrations, and are unsure by about 10 kJ/mol. ", "forms": [{"form": "[Cu(H₂O)₄]⁺", "spin": "singlet", "shape": "tetrahedral", "donors": {"H₂O": 4}, "free_energy_kJ_per_mol": 0}, {"form": "[Cu(H₂O)₃]⁺", "spin": "singlet", "shape": "trigonal planar", "donors": {"H₂O": 3}, "free_energy_kJ_per_mol": 6}]}, "its_clusters_with_outer_waters": [{"hydrogen_bonds_given_to_the_outer_waters": 8, "hydrogen_bonds_taken_from_them": 4, "ωB97M-V_charge_on_them_e": 0.31, "B3LYP-D4_bonds_to_the_centre_Å": {"H₂O": [2.062, 2.175, 2.176, 2.201]}, "ωB97M-V_chemical_potential_less_that_with_no_outer_waters_kJ_per_mol": -1.8}, {"hydrogen_bonds_given_to_the_outer_waters": 8, "hydrogen_bonds_taken_from_them": 4, "ωB97M-V_charge_on_them_e": 0.32, "B3LYP-D4_bonds_to_the_centre_Å": {"H₂O": [2.064, 2.183, 2.183, 2.208]}, "ωB97M-V_chemical_potential_less_that_with_no_outer_waters_kJ_per_mol": -3.8}]}, {"species": "C₇H₆N₂", "spin": "singlet", "the_ligands'_movable_protons_are_on": {"ring N": 1}, "most_positive_proton": {"on": "N", "ωB97M-V_charge_e": 0.364, "B3LYP-D4_bond_length_Å": 1.017}, "ωB97M-V_most_negative_donor's_charge_e": -0.49, "ωB97M-V_levels_eV": {"highest filled": -8.645, "lowest empty": 1.216}, "ωB97M-V_dipole_D": 5.38, "ωB97M-V_SMD_solvation_energy_kJ_per_mol": -44.0, "CCSD_T1_diagnostic": 0.0117, "B3LYP-D4_zero_point_energy_kJ_per_mol": 311.4, "symmetry_number": 1, "searched": {"relaxations by the learned potential": 132, "constitutions ranked by DFT": 1, "forms that DFT began to relax": 1}, "its_clusters_with_outer_waters": [{"hydrogen_bonds_given_to_the_outer_waters": 1, "hydrogen_bonds_taken_from_them": 2, "ωB97M-V_charge_on_them_e": -0.07, "ωB97M-V_chemical_potential_less_that_with_no_outer_waters_kJ_per_mol": 14.3}, {"hydrogen_bonds_given_to_the_outer_waters": 1, "hydrogen_bonds_taken_from_them": 1, "ωB97M-V_charge_on_them_e": -0.07, "ωB97M-V_chemical_potential_less_that_with_no_outer_waters_kJ_per_mol": 15.7}, {"hydrogen_bonds_given_to_the_outer_waters": 1, "hydrogen_bonds_taken_from_them": 2, "ωB97M-V_charge_on_them_e": -0.07, "ωB97M-V_chemical_potential_less_that_with_no_outer_waters_kJ_per_mol": 17.4}]}, {"species": "[Cu(C₇H₆N₂)(H₂O)₂]⁺", "spin": "singlet", "coordination_number": 3, "shape": "distorted T-shaped", "opposite_each_other": ["H₂O and ring N of C₇H₆N₂"], "bonds_to_the_centre": [{"donor": "ring N of C₇H₆N₂", "B3LYP-D4_lengths_Å": [1.906], "ωB97M-V_bond_orders": [0.28]}, {"donor": "H₂O", "B3LYP-D4_lengths_Å": [1.979, 2.304], "ωB97M-V_bond_orders": [0.17, 0.06]}], "ωB97M-V_charges_e": {"Cu": 0.72, "C₇H₆N₂": 0.15, "H₂O, on average": 0.07}, "the_ligands'_movable_protons_are_on": {"ring N": 1}, "most_positive_proton": {"on": "O", "ωB97M-V_charge_e": 0.441, "B3LYP-D4_bond_length_Å": 0.971}, "ωB97M-V_levels_eV": {"highest filled": -8.858, "lowest empty": 0.561}, "ωB97M-V_dipole_D": 8.75, "ωB97M-V_SMD_solvation_energy_kJ_per_mol": -262.8, "CCSD_T1_diagnostic": 0.0149, "B3LYP-D4_zero_point_energy_kJ_per_mol": 441.0, "symmetry_number": 1, "searched": {"relaxations by the learned potential": 176, "constitutions ranked by DFT": 10, "forms that DFT began to relax": 9}, "other_forms": [{"form": "[Cu(C₇H₆N₂)(H₂O)]⁺", "spin": "singlet", "shape": "linear", "donors": {"ring N of C₇H₆N₂": 1, "H₂O": 1}, "the_ligands'_movable_protons_are_on": {"ring N": 1}, "free_energy_above_it_with_no_outer_waters_kJ_per_mol": {"ωB97M-V": -2.5, "PBE0-D3(BJ)": -3.6, "r²SCAN-D4": 1.7, "LC-ωPBE-D3(BJ)": -4.7}}, {"form": "[Cu(C₇H₆N₂)(H₂O)₃]⁺", "spin": "singlet", "shape": "tetrahedral", "donors": {"ring N of C₇H₆N₂": 1, "H₂O": 3}, "the_ligands'_movable_protons_are_on": {"ring N": 1}, "free_energy_above_it_with_no_outer_waters_kJ_per_mol": {"ωB97M-V": 14.6, "PBE0-D3(BJ)": 15.7, "r²SCAN-D4": 11.8, "LC-ωPBE-D3(BJ)": 17.4}}], "B3LYP-D4_harmonic_wavenumbers_cm⁻¹": "17 39 53 70 87 95 122 128 177 226 240 268 283 358 373 399 439 446 556 580 583 592 648 654 768 794 797 887 897 902 977 998 1019 1025 1117 1140 1147 1214 1266 1301 1335 1408 1438 1488 1528 1542 1575 1579 1646 1680 3186 3195 3204 3211 3274 3597 3751 3759 3822 3838", "B3LYP-D4_atoms_Å": "Cu 0.000 0.000 0.000; C 0.660 0.031 -4.090; C 0.235 0.339 -5.387; C -1.016 0.941 -5.507; C -1.814 1.226 -4.376; C -1.386 0.917 -3.087; C -0.130 0.311 -2.953; N 0.562 -0.111 -1.818; C 1.709 -0.618 -2.252; N 1.813 -0.555 -3.597; H 0.855 0.117 -6.257; H -1.390 1.200 -6.501; H -2.788 1.699 -4.518; H -1.997 1.134 -2.208; H 2.488 -1.041 -1.621; O 1.766 -0.748 1.277; O -1.045 0.399 1.633; H 2.608 -0.886 -4.140; H 2.355 -1.343 0.786; H 1.502 -1.255 2.062; H -2.011 0.426 1.538; H -0.871 -0.182 2.392", "forms_compared_with_outer_waters": {"about": "Each is from its own search, and as DFT left it. Their free energies are by ωB97M-V and the learned potential's vibrations, and are unsure by about 10 kJ/mol. ", "forms": [{"form": "[Cu(C₇H₆N₂)(H₂O)₂]⁺", "spin": "singlet", "shape": "T-shaped", "donors": {"ring N of C₇H₆N₂": 1, "H₂O": 2}, "the_ligands'_movable_protons_are_on": {"ring N": 1}, "free_energy_kJ_per_mol": 0}, {"form": "[Cu(C₇H₆N₂)(H₂O)₃]⁺", "spin": "singlet", "shape": "seesaw", "donors": {"ring N of C₇H₆N₂": 1, "H₂O": 3}, "the_ligands'_movable_protons_are_on": {"ring N": 1}, "free_energy_kJ_per_mol": 4}]}, "its_clusters_with_outer_waters": [{"hydrogen_bonds_given_to_the_outer_waters": 5, "hydrogen_bonds_taken_from_them": 2, "ωB97M-V_charge_on_them_e": 0.26, "B3LYP-D4_bonds_to_the_centre_Å": {"ring N of C₇H₆N₂": [1.907], "H₂O": [1.955, 2.318]}, "ωB97M-V_chemical_potential_less_that_with_no_outer_waters_kJ_per_mol": 7.5}], "the_first_cluster's_B3LYP-D4_atoms_Å": "Cu 0.000 0.000 0.000; C 0.411 -0.139 -4.117; C -0.165 -0.137 -5.392; C -1.555 -0.064 -5.452; C -2.345 0.006 -4.280; C -1.768 0.003 -3.013; C -0.370 -0.071 -2.941; N 0.485 -0.092 -1.842; C 1.717 -0.168 -2.337; N 1.724 -0.199 -3.686; H 0.448 -0.190 -6.294; H -2.049 -0.059 -6.426; H -3.432 0.062 -4.375; H -2.371 0.056 -2.104; H 2.628 -0.200 -1.742; O 1.993 -0.293 1.147; O -1.069 0.260 1.615; H 2.571 -0.256 -4.280; H 2.854 -0.359 0.669; H 1.982 -0.996 1.841; H -1.434 1.186 1.667; H -0.608 0.089 2.484; O -4.762 1.694 1.608; H -4.476 0.807 1.934; H -5.358 2.036 2.292; O 4.227 2.623 0.316; H 4.949 3.003 0.839; H 3.446 2.620 0.918; O -3.570 -0.623 2.485; H -2.694 -0.509 2.053; H -3.860 -1.524 2.276; O 1.043 2.226 4.463; H 1.737 2.456 5.099; H 1.440 2.339 3.563; O -0.042 -0.257 4.040; H 0.413 0.579 4.302; H -0.910 -0.236 4.511; O -1.730 2.802 4.526; H -0.759 2.674 4.573; H -1.916 2.858 3.563; O -2.241 2.669 1.786; H -3.199 2.437 1.667; H -2.043 3.366 1.142; O 1.939 2.304 1.881; H 1.916 1.333 1.660; H 1.201 2.689 1.383; O 1.750 -2.109 3.188; H 1.043 -1.556 3.601; H 1.307 -2.926 2.914; O 4.381 -0.078 -0.200; H 4.436 0.895 -0.027; H 5.138 -0.462 0.267; O -2.578 0.187 5.031; H -2.379 1.143 4.883; H -3.034 -0.106 4.214; O 4.008 -0.368 -5.360; H 4.622 0.377 -5.264; H 4.550 -1.153 -5.183"}], "run_times": ["a search by a learned potential (OrbMol-v2, with a cheap continuum), with single points by B3LYP-D4 in C-PCM water in PySCF, 3 runs (3 to 16 atoms): 18 to 126 s each on 8 vCPUs (AMD EPYC).", "relaxation of the likeliest forms by B3LYP-D4 in C-PCM water, in PySCF, 3 runs (3 to 15 atoms): 17 to 305 s each on 4 vCPUs (AMD EPYC).", "a search by a learned potential (OrbMol-v2, with a cheap continuum), with single points and forces by B3LYP-D4 in C-PCM water in PySCF, 2 runs (13 to 25 atoms): 83 to 996 s each on 8 vCPUs (AMD EPYC).", "vibrations by B3LYP-D4 in C-PCM water, in PySCF, 5 runs (3 to 15 atoms): 5 to 430 s each on 4 vCPUs (AMD EPYC).", "def2-TZVPD single points in PySCF, in four functionals in SMD water, and in ωB97M-V also in C-PCM and a vacuum, 9 runs (3 to 25 atoms): 11 to 1,411 s each on 4 vCPUs (AMD EPYC).", "a search of outer waters by a learned potential (OrbMol-v2, with a cheap continuum), 9 runs (46 to 61 atoms): 643 to 1,450 s each on 32 vCPUs (AMD EPYC, Intel Xeon).", "relaxation with outer waters by B3LYP-D4 in C-PCM water, in PySCF, 9 runs (46 to 61 atoms): 387 to 1,196 s each on 16 vCPUs (AMD EPYC, Intel Xeon).", "def2-TZVPD single points in PySCF, in three functionals in SMD water, 7 runs (46 to 51 atoms): 637 to 1,097 s each on 16 vCPUs (AMD EPYC, Intel Xeon).", "vibrations with outer waters by B3LYP-D4 in C-PCM water, in PySCF, 13 runs (49 to 58 atoms): 1,102 to 2,643 s each on 32 vCPUs (AMD EPYC, Intel Xeon).", "relaxation of the likeliest forms by B3LYP-D4 in C-PCM water, in PySCF, 2 runs (25 atoms): 208 to 1,137 s each on 8 vCPUs (AMD EPYC, Intel Xeon).", "vibrations by B3LYP-D4 in C-PCM water, in PySCF, 3 runs (19 to 25 atoms): 370 to 827 s each on 16 vCPUs (AMD EPYC, Intel Xeon).", "def2-TZVPD single points in PySCF, in three functionals in SMD water, 2 runs (58 to 61 atoms): 1,382 to 1,421 s each on 32 vCPUs (AMD EPYC, Intel Xeon)."]}